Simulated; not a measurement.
{"formula": "Na2LiNpS4", "space_group": "P2/m", "property": "orbital make-up of the electronic states", "method": {"name": "r²SCAN, with Löwdin's projections of the states", "program": "our DFT code", "known_error": "In our tests on 61 crystals, our DFT code and VASP agreed within 0.05 eV on a centre and 1 point on a share nine times in ten, but another choice of orbitals often changes a share by 10 to 60% of itself, and typically moves a centre by 0.1 eV, or by 0.3 for an early metal's d and 0.7 for a metal's p."}, "notes": ["Our DFT code projects the states on free atoms' orbitals, made orthogonal by Löwdin's method, and our own script averages over energy, so counts and shares are approximate.", "A shell's centre is the mean energy of the middle 80% of its filled states, over all its element's atoms, and its marks are the means around their 10% and 90% points. Its count includes its share of the bonds, so a formally empty shell has one too.", "Energies are from the valence-band top, and states are counted down to −12 eV, or −17 for Np 6d and S 3p. A shell may have gaps between its marks, so its centre is a mean and needn't be a level. Weight in a distant band can pull a mark far out, and the centre too.", "In reality the 5f states of Np are much changed by spin–orbit coupling and by correlation, which are left out, so their figures are only a rough guide.", "The shares of the highest filled and the lowest empty state are means over any states that are degenerate with them. Those within 0.3 eV can differ, since a flatter band nearby can outweigh that state.", "The rest of the states lies in shells that aren't named, such as most elements' outer s, or in no orbital, as between the atoms. Most metals' empty p shells aren't projected on, so their neighbours' counts and shares take in part of that weight.", "The d shell of Np is wide enough to take in part of the neighbours' states, so its weight in the filled states can be too high.", "The remaining notes are on the crystal's structure and ground state.", "A partly filled 5f shell has several states in r²SCAN, and a calculation can end in one that is up to 0.1 eV per atom above the lowest, with another gap and another ranking of the magnetic orders.", "The ground state's moments on neptunium are the spins alone, without the orbital moments that spin–orbit coupling brings. The real moments on neptunium, and their order, may be quite different, or they may vanish.", "r²SCAN puts the filled 5f levels of neptunium too high and the empty ones too low, so the real gap may be much wider than r²SCAN's.", "r²SCAN can choose the wrong magnetic order, or give one to a crystal that really has none."], "structure": {"cell": {"a": 6.562, "b": 3.98, "c": 6.846, "beta": 107.88}, "sites": [["Na", "1a", 0, 0, 0], ["Na", "1e", 0.5, 0.5, 0], ["Li", "1f", 0, 0.5, 0.5], ["Np", "1g", 0.5, 0, 0.5], ["S", "2m", 0.2588, 0, 0.7202], ["S", "2n", 0.2599, 0.5, 0.2771]], "relaxed_in": "r²SCAN", "starting_structure": "a calculated one from the Alexandria database"}, "values": {"filled_shells": {"Np 6d": {"electrons_per_atom": 2.6, "centre_eV": null, "lower_mark_eV": null, "upper_mark_eV": -1.6}, "Np 5f": {"electrons_per_atom": 3.9, "centre_eV": -1.08, "lower_mark_eV": -2.1, "upper_mark_eV": -0.3}, "S 3p": {"electrons_per_atom": 4.7, "centre_eV": -1.89, "lower_mark_eV": -3.2, "upper_mark_eV": -0.7}}, "shares_within_0.3_eV_of_the_valence_band_top_percent": {"Np 5f": 62, "S 3p": 34, "Np 6d": 2, "the rest": 2}, "shares_within_0.3_eV_of_the_conduction_band_bottom_percent": {"Np 5f": 75, "S 3p": 21, "Np 6d": 1, "the rest": 3}, "shares_of_the_highest_filled_state_percent": {"Np 5f": 78, "S 3p": 21, "the rest": 1}, "shares_of_the_lowest_empty_state_percent": {"Np 5f": 79, "S 3p": 16, "the rest": 5}}, "ground_state": {"method": "r²SCAN", "program": "our DFT code", "energy_above_hull_meV_per_atom": 71, "magnetic_order": "antiferromagnetic"}, "notes_on_the_results": {"notes": ["Part of Np 6d lies far down, among the s bands, which pull its lower mark down to −11.8 eV, and can pull its centre too, which comes out at −4.28 eV, so neither is given as a value."]}, "run_times": {"this_property": ["Our DFT code, r²SCAN single point with density of states (16 atoms, 96 k-points, 490-point k-mesh for the density of states, spin-polarised): 54 s on 16 vCPUs (Intel Xeon)."]}}